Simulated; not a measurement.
{"material": "amorphous SiO₂/largely crystalline HfO₂ with an oxide layer of 75% Ti and 25% Nb", "family": "dipole layers between amorphous silica and largely crystalline hafnia", "design": {"dopant": "Ti", "codopant": "Nb", "share": 25}, "added_cations_1e14_per_cm2": {"Nb": 1.81, "Ti": 5.44}, "method": "Learned potentials made this structure. NEP89 quenched the two films, and PET-MAD relaxed them, and then, with every mass set to 25 u, melted the middle of the stack at 5000 K, held it at 3200 K for 4.5 ps, cooled it to 1400 K in 9 ps and then to 100 K, and relaxed it. r²SCAN at 500 eV (PAW, Γ point, dipole correction) then relaxed it for up to 12 steps, towards 0.12 eV/Å. Atoms tagged 0 stayed where the potentials put them, and those tagged 2 moved as one body. The undoped stacks' and crystalline oxides' values were calculated beforehand in the DFT code, with the same PAW files. A threshold shift is the vacuum step of a blank, which is the same stack with a layer of HfO₂, less this stack's.", "check_against_measurements": "This method missed its check: for six elements, differences between mean shifts were 0.32 V off, where 0.25 was allowed and predicting no change gives 0.44. That supports a large change's direction, and not its size. The other quantities are unchecked. No measured shift was compared for Nb. Measured with Ti alone, in other stacks: about +0.25 V for 1 nm of its oxide (Maeng et al., Applied Physics Letters 96, 082905, 2010).", "limits": "There is no silicon channel, gate metal or fixed charge, and the layer was put at the interface by hand. The potentials have no explicit long-range electrostatics. PET-MAD's energies favour large dipoles more than r²SCAN's do, so it probably exaggerates differences between layers. The slab's free faces can set its gap. The melt's height is fixed by an assumed volume for each oxide, which the added thickness mostly repeats.", "note": "This is one small glass. Its step scatters from glass to glass by 0.6 to 1.2 V, depending on the layer, so only the mean of many is a prediction. A state's shares are as the DFT code divides it among the atoms, and another division would give other shares.", "zero_of_the_shifts": "The blank only adds HfO₂ to HfO₂, which should shift nothing, yet its vacuum step lies 0.26 ± 0.05 V from that of the stack with no layer, for an unknown cause. So the zero of these shifts is unsure by about that much, and those from the blank were mostly more negative than the measured ones. This layer's mean shift is negative from the blank and positive from the stack with no layer, so the calculation doesn't show which way it moves a threshold.", "threshold_shift_of_all_cells_V": {"mean": -0.107, "standard_error": 0.066, "cells": 125, "mean_from_the_stack_with_no_layer": 0.155}, "r2SCAN": {"vacuum_step_hafnia_less_silica_eV": -1.304, "slab_gap_eV": 3.015, "highest_filled_state_shares": {"O": 0.96, "Si": 0.0, "Hf": 0.04, "Ti": 0.0, "Nb": 0.0}, "lowest_empty_state_shares": {"O": 0.25, "Si": 0.01, "Hf": 0.02, "Ti": 0.46, "Nb": 0.27}, "threshold_shift_V": -0.34, "largest_force_left_eV_per_angstrom": 0.084, "dopants": {"Nb": {"effective_coordination_number": 5.7, "oxygen_bond_angstrom": 1.977, "share_of_its_oxygens_on_Si": 0.25, "share_of_its_oxygens_on_Hf": 0.33}, "Ti": {"effective_coordination_number": 4.06, "oxygen_bond_angstrom": 1.853, "share_of_its_oxygens_on_Si": 0.25, "share_of_its_oxygens_on_Hf": 0.54}}, "Si_O_Si_bridges": 42, "oxygens_on_one_Si": 11, "O_O_bonds": 0}, "structure_from_the_learned_potentials": {"cell_angstrom": [10.5, 10.5, 29.0], "elements": "O O O O O O Si Si Si O O O Si O Si Si Si Si O O O O O Si O O O Si O O Si O O O Si O O O Si O O Si O O O O O Si Si O Si O O O O O Si O O Si O Si O Si Si Si O O Si O O O O Hf Hf O Hf Hf O O Hf O O O Hf O O O O O O O Hf O Hf O O O O O Hf Hf O O O Hf Hf Hf O Hf O Hf O O O Hf O Hf O O O O O Hf O O O O O Hf O O Hf O Hf O O O Hf O O Hf Hf O O O O Ti O O O Ti O Ti O Nb O O O O O Ti Ti O O Nb O O Ti", "tags": "1100110000001101000110000111010110110110110000010000101110000101010101111222211212222121212221212122212221121111211212122121111222121111111122121111111111111111111111111", "positions_angstrom": [[10.3, 5.046, 12.613], [3.487, 6.539, 12.323], [2.245, 6.961, 6.02], [9.739, 0.756, 5.233], [0.054, 2.107, 10.912], [7.513, 9.385, 12.271], [4.377, 3.445, 6.801], [8.325, 4.834, 6.582], [2.793, 5.748, 6.948], [3.972, 4.904, 6.169], [1.731, 2.239, 8.871], [9.006, 8.667, 5.561], [3.873, 2.678, 12.023], [0.245, 10.434, 12.338], [6.05, 4.673, 8.809], [7.353, 0.511, 12.141], [5.438, 9.182, 6.637], [8.047, 7.608, 6.358], [8.058, 1.578, 7.004], [7.781, 5.495, 12.566], [0.45, 9.426, 9.899], [2.16, 9.079, 7.77], [0.265, 2.458, 6.81], [9.608, 6.411, 8.592], [4.755, 3.789, 8.361], [6.721, 3.567, 9.814], [4.175, 8.094, 10.343], [10.164, 1.454, 12.355], [3.973, 8.956, 5.962], [5.972, 3.922, 15.141], [6.451, 1.424, 6.882], [7.13, 0.979, 10.62], [9.346, 6.02, 10.193], [10.213, 9.863, 7.44], [8.437, 8.457, 13.277], [9.398, 7.565, 12.312], [1.187, 9.284, 5.363], [5.701, 6.227, 9.242], [9.207, 5.998, 11.848], [9.506, 5.06, 7.694], [7.83, 7.382, 14.379], [4.023, 5.452, 13.381], [5.422, 9.258, 8.28], [1.712, 4.614, 7.42], [3.032, 2.526, 6.687], [6.487, 8.022, 6.231], [5.645, 2.652, 6.17], [3.593, 8.071, 11.853], [9.346, 2.083, 6.144], [3.34, 6.514, 8.261], [2.411, 8.58, 6.234], [6.914, 4.845, 7.428], [3.833, 0.097, 15.499], [8.411, 7.38, 7.967], [2.225, 0.579, 10.79], [8.604, 1.406, 12.657], [1.611, 2.052, 10.436], [0.404, 7.352, 8.364], [8.251, 6.157, 5.644], [1.647, 2.975, 7.442], [6.047, 0.08, 6.078], [1.257, 9.851, 11.222], [5.942, 1.275, 8.414], [6.121, 2.001, 9.875], [10.173, 9.781, 5.819], [4.631, 7.469, 8.936], [8.738, 3.546, 5.66], [3.507, 1.624, 13.273], [0.667, 8.96, 8.384], [4.81, 2.081, 10.848], [1.36, 9.507, 17.805], [2.47, 3.101, 11.31], [0.505, 1.466, 17.5], [2.152, 4.536, 22.234], [9.149, 4.529, 22.241], [0.4, 0.394, 21.943], [0.405, 7.119, 23.336], [9.22, 7.019, 16.755], [2.198, 9.791, 20.171], [7.403, 5.644, 21.956], [0.569, 0.211, 19.204], [7.403, 0.395, 21.95], [5.654, 5.975, 23.767], [0.384, 3.116, 21.752], [3.901, 1.866, 23.336], [2.077, 4.564, 20.094], [2.15, 0.726, 23.753], [4.067, 0.321, 18.579], [5.649, 3.164, 23.72], [9.238, 9.755, 19.999], [2.16, 8.419, 23.699], [3.919, 8.368, 21.747], [0.396, 1.867, 23.335], [5.669, 1.738, 16.933], [3.91, 7.121, 23.335], [6.225, 9.898, 15.233], [9.156, 8.416, 23.713], [0.007, 6.682, 18.148], [2.156, 5.979, 23.759], [2.144, 3.166, 23.702], [5.656, 9.781, 22.231], [0.274, 5.393, 19.577], [9.152, 0.721, 23.76], [3.905, 0.395, 21.941], [5.66, 8.417, 23.71], [9.259, 2.59, 17.3], [6.665, 5.636, 18.369], [5.655, 4.53, 22.243], [5.89, 4.531, 19.979], [3.902, 1.753, 19.98], [7.576, 3.769, 17.926], [7.376, 2.874, 19.754], [5.647, 0.721, 23.758], [5.867, 1.704, 19.984], [5.188, 6.923, 19.13], [7.399, 1.867, 23.343], [5.647, 9.397, 20.151], [9.151, 9.78, 22.233], [8.516, 1.244, 16.043], [9.158, 5.974, 23.764], [3.909, 3.116, 21.754], [0.083, 3.961, 18.187], [3.907, 5.643, 21.951], [3.783, 8.609, 19.436], [4.022, 8.788, 17.303], [7.513, 5.933, 16.366], [0.85, 3.353, 15.687], [9.143, 3.164, 23.718], [7.397, 3.114, 21.757], [2.154, 9.785, 22.227], [9.02, 4.646, 20.166], [0.402, 5.642, 21.95], [3.738, 5.413, 19.078], [8.886, 1.738, 19.036], [7.493, 8.916, 19.501], [8.624, 4.043, 14.735], [6.876, 9.802, 17.73], [3.813, 3.214, 18.621], [1.85, 3.029, 17.826], [5.019, 5.058, 17.358], [0.399, 8.366, 21.75], [7.408, 7.121, 23.342], [2.02, 1.762, 14.759], [7.409, 8.365, 21.752], [2.082, 8.632, 11.834], [2.073, 7.618, 15.746], [4.43, 9.023, 12.89], [4.953, 3.376, 16.508], [6.095, 0.958, 13.064], [9.172, 8.943, 16.822], [1.836, 1.802, 19.55], [1.83, 5.87, 15.867], [1.392, 0.012, 15.222], [2.314, 9.331, 16.335], [2.617, 7.021, 19.412], [7.111, 5.466, 14.428], [2.879, 5.177, 14.511], [4.429, 4.061, 12.651], [5.383, 6.108, 13.99], [0.428, 2.351, 13.49], [3.217, 2.679, 16.155], [4.929, 10.409, 13.946], [10.287, 4.2, 14.281], [10.498, 5.869, 15.411], [2.384, 5.117, 17.446], [5.195, 10.414, 17.066], [9.003, 9.597, 14.278], [7.939, 7.2, 18.606], [8.129, 10.05, 15.817]]}, "structure_after_r2SCAN": {"cell_angstrom": [10.5, 10.5, 29.0], "elements": "O O O O O O Si Si Si O O O Si O Si Si Si Si O O O O O Si O O O Si O O Si O O O Si O O O Si O O Si O O O O O Si Si O Si O O O O O Si O O Si O Si O Si Si Si O O Si O O O O Hf Hf O Hf Hf O O Hf O O O Hf O O O O O O O Hf O Hf O O O O O Hf Hf O O O Hf Hf Hf O Hf O Hf O O O Hf O Hf O O O O O Hf O O O O O Hf O O Hf O Hf O O O Hf O O Hf Hf O O O O Ti O O O Ti O Ti O Nb O O O O O Ti Ti O O Nb O O Ti", "tags": "1100110000001101000110000111010110110110110000010000101110000101010101111222211212222121212221212122212221121111211212122121111222121111111122121111111111111111111111111", "positions_angstrom": [[10.604, 5.116, 12.405], [3.721, 6.583, 12.319], [2.245, 6.961, 6.02], [9.739, 0.756, 5.233], [0.206, 2.146, 10.964], [7.725, 9.523, 12.174], [4.377, 3.445, 6.801], [8.325, 4.834, 6.582], [2.793, 5.748, 6.948], [3.972, 4.904, 6.169], [1.731, 2.239, 8.871], [9.006, 8.667, 5.561], [4.032, 2.686, 11.998], [0.383, 10.439, 12.324], [6.05, 4.673, 8.809], [7.582, 0.646, 12.066], [5.438, 9.182, 6.637], [8.047, 7.608, 6.358], [8.058, 1.578, 7.004], [8.035, 5.408, 12.496], [0.529, 9.424, 9.907], [2.16, 9.079, 7.77], [0.265, 2.458, 6.81], [9.608, 6.411, 8.592], [4.755, 3.789, 8.361], [6.758, 3.595, 9.798], [4.225, 8.13, 10.308], [10.383, 1.475, 12.406], [3.973, 8.956, 5.962], [6.463, 3.882, 14.937], [6.451, 1.424, 6.882], [7.372, 1.114, 10.545], [9.373, 5.977, 10.137], [10.213, 9.863, 7.44], [8.591, 8.498, 13.121], [9.531, 7.583, 12.163], [1.187, 9.284, 5.363], [5.706, 6.23, 9.225], [9.404, 6.001, 11.764], [9.506, 5.06, 7.694], [7.846, 7.446, 14.109], [4.254, 5.448, 13.329], [5.422, 9.258, 8.28], [1.712, 4.614, 7.42], [3.032, 2.526, 6.687], [6.487, 8.022, 6.231], [5.645, 2.652, 6.17], [3.73, 8.11, 11.844], [9.346, 2.083, 6.144], [3.34, 6.514, 8.261], [2.411, 8.58, 6.234], [6.914, 4.845, 7.428], [4.256, 0.175, 15.433], [8.411, 7.38, 7.967], [2.345, 0.574, 10.757], [8.814, 1.475, 12.706], [1.74, 2.058, 10.438], [0.404, 7.352, 8.364], [8.251, 6.157, 5.644], [1.647, 2.975, 7.442], [6.047, 0.08, 6.078], [1.382, 9.847, 11.208], [5.942, 1.275, 8.414], [6.22, 2.016, 9.849], [10.173, 9.781, 5.819], [4.648, 7.476, 8.916], [8.738, 3.546, 5.66], [3.698, 1.672, 13.268], [0.667, 8.96, 8.384], [4.926, 2.019, 10.824], [1.912, 9.507, 17.601], [2.637, 3.107, 11.267], [1.428, 1.558, 17.139], [2.983, 4.588, 21.968], [9.98, 4.582, 21.974], [1.231, 0.447, 21.676], [1.236, 7.172, 23.069], [9.823, 7.123, 16.524], [2.926, 9.771, 19.916], [8.234, 5.698, 21.689], [1.316, 0.304, 18.979], [8.234, 0.448, 21.683], [6.485, 6.028, 23.5], [1.215, 3.169, 21.485], [4.732, 1.919, 23.069], [2.86, 4.558, 19.823], [2.981, 0.779, 23.486], [4.829, 0.28, 18.483], [6.48, 3.216, 23.453], [10.019, 9.82, 19.749], [2.991, 8.472, 23.432], [4.75, 8.421, 21.48], [1.227, 1.92, 23.068], [6.208, 1.754, 16.691], [4.741, 7.174, 23.068], [6.665, 10.0, 15.018], [9.987, 8.469, 23.446], [0.848, 6.604, 17.623], [2.987, 6.032, 23.492], [2.974, 3.219, 23.435], [6.486, 9.834, 21.964], [1.122, 5.549, 19.309], [9.983, 0.774, 23.494], [4.735, 0.448, 21.674], [6.491, 8.47, 23.444], [10.096, 2.754, 16.934], [7.424, 5.656, 18.164], [6.486, 4.583, 21.976], [6.727, 4.547, 19.754], [4.818, 1.819, 19.756], [8.455, 3.834, 17.693], [8.318, 2.891, 19.488], [6.477, 0.774, 23.491], [6.772, 1.744, 19.647], [5.939, 6.967, 18.907], [8.23, 1.92, 23.076], [6.47, 9.432, 19.905], [9.982, 9.833, 21.966], [9.254, 1.283, 15.885], [9.989, 6.026, 23.498], [4.74, 3.17, 21.487], [0.866, 3.998, 18.103], [4.738, 5.696, 21.684], [4.536, 8.64, 19.244], [4.617, 8.806, 17.102], [8.12, 6.039, 16.162], [1.163, 3.5, 15.603], [9.973, 3.217, 23.451], [8.228, 3.167, 21.49], [2.984, 9.838, 21.96], [9.866, 4.81, 19.92], [1.232, 5.695, 21.683], [4.507, 5.479, 18.834], [9.852, 1.806, 18.749], [8.285, 8.986, 19.214], [9.094, 4.127, 14.625], [7.496, 9.824, 17.453], [4.643, 3.267, 18.402], [2.625, 3.11, 17.81], [5.777, 5.083, 17.165], [1.23, 8.419, 21.483], [8.238, 7.174, 23.075], [2.294, 1.763, 14.847], [8.24, 8.418, 21.485], [2.208, 8.638, 11.847], [2.658, 7.598, 15.535], [4.619, 9.09, 12.814], [5.466, 3.382, 16.344], [6.286, 1.102, 12.932], [9.77, 9.047, 16.69], [2.697, 1.791, 19.374], [2.194, 5.928, 15.85], [1.853, -0.121, 14.987], [2.839, 9.316, 16.119], [3.317, 7.042, 19.214], [7.415, 5.503, 14.317], [3.069, 5.133, 14.404], [4.644, 4.083, 12.542], [5.608, 6.049, 13.989], [0.728, 2.327, 13.515], [3.715, 2.765, 16.003], [5.238, 10.465, 13.824], [10.707, 4.332, 14.086], [10.911, 6.03, 15.104], [3.128, 5.159, 17.268], [5.757, 10.411, 16.833], [9.33, 9.478, 14.17], [8.743, 7.21, 18.418], [8.656, 10.136, 15.721]]}, "run_times": ["melt and quench of 2 cells with the learned potential PET-MAD, 64 runs (169 atoms): 2,472 to 5,498 s each on 4 vCPUs (AMD EPYC, Intel Xeon).", "r²SCAN relaxation, 127 runs (169 atoms): 113 to 826 s each on 16 vCPUs (AMD EPYC, Intel Xeon).", "HSE06 single point, 4 runs (169 atoms): 507 to 950 s each on 16 vCPUs (AMD EPYC, Intel Xeon)."]}